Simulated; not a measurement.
{"formula": "SrSc2(SeO3)4", "space_group": "P-1", "property": "point defect", "of": {"defect": "Sr on Sc's site", "site": ["Sc", "1e", 0.5, 0.5, 0]}, "method": {"name": "HSE06 supercell at one k-point, with the atoms held where r²SCAN left them after a search in PBEsol, and corrected for its size", "program": "VASP 6.6.1, with our DFT code for the band gap and the permittivities, and pydefect 0.10.1 for the correction", "known_error": "This sort of defect wasn't checked systematically, but donors' levels deeper than 0.1 eV were 0.3 eV from measured ones on average, and anion vacancies' 0.5 eV; it binds localised holes less deeply than our study in r²SCAN, by up to 2 eV in the widest gaps."}, "notes": ["Charges from +1 to −1 were calculated, in a supercell of 76 atoms whose images lie 10.6 Å apart. There, at one mean-value k-point, away from Γ, VASP relaxed eleven defect structures with PBEsol, and then, with r²SCAN, the best at each charge that the defect held. A relaxation stops, often at its first step in the second functional, once it is predicted to gain under 4 meV more in the first or 8 meV in the second, and that gain is counted. One that runs out of steps may have up to 50 meV left. The size correction (after Kumagai and Oba) uses a static permittivity of 9 to 46 by axis. Of two sites it is on the one that is lowest at a charge of −1, by 0.47 eV in PBEsol. Its other charges were started only there, and on another site its levels may differ.", "This Sr has no valence electron left to give once the defect's charge is −1, so at +1 the further holes are on the host's atoms. Only the nearest neighbours are listed, so longer bonds may be left out.", "The remaining notes are on the crystal's structure and ground state.", "The gap in r²SCAN is typically 20 to 30% too narrow, by our tests."], "caution": "Some of these results are doubtful; see the notes after them.", "structure": {"cell": {"a": 5.323, "b": 7.026, "c": 7.769, "alpha": 85.86, "beta": 89.14, "gamma": 84.6}, "sites": [["Sr", "1a", 0, 0, 0], ["Sc", "1b", 0, 0, 0.5], ["Sc", "1e", 0.5, 0.5, 0], ["Se", "2i", 0.0111, 0.5472, 0.7337], ["Se", "2i", 0.478, 0.1924, 0.6921], ["O", "2i", 0.023, 0.7098, 0.5642], ["O", "2i", 0.1489, 0.6528, 0.8983], ["O", "2i", 0.2365, 0.9385, 0.2835], ["O", "2i", 0.2837, 0.0168, 0.6795], ["O", "2i", 0.3016, 0.4285, 0.2198], ["O", "2i", 0.4161, 0.2388, 0.9029]], "relaxed_in": "r²SCAN", "starting_structure": "a guess, made by putting other elements into another crystal's structure, and relaxing or resizing it with learned potentials"}, "values": {"host_band_gap_eV": 5.63, "stable_charges": [1, 0, -1], "further_charges_may_be_stable": true, "transition_levels": [{"charges": "+1/0", "above_valence_band_eV": 0.6, "below_conduction_band_eV": 5.03}, {"charges": "0/-1", "above_valence_band_eV": 0.63, "below_conduction_band_eV": 5.0}]}, "ground_state": {"method": "r²SCAN", "program": "our DFT code", "energy_above_hull_meV_per_atom": 2, "magnetic_order": "none"}, "notes_on_the_results": {"notes": ["VASP then ran HSE06 on three of the defect's structures and on the perfect cell, with the atoms held. Those are the states that were stable in r²SCAN or might become so, and the hybrid hasn't tested any other charge. The valence-band top is the perfect cell's highest level, moved by r²SCAN's step from its k-point to the true top, and the gap of 5.6 eV is HSE06's by our DFT code.", "As the Fermi level rises through the gap, the defect's charge goes from +1 to 0, then −1. (+1/0) lies 0.60 eV above the valence-band top and 5.03 eV below the conduction-band bottom. (0/−1) lies 0.63 eV above the valence-band top and 5.00 eV below the conduction-band bottom.", "Counting from the valence-band top, the study from r²SCAN's energies, in the same gap, has (0/−1) at 1.31 eV. That study's energy at a charge of 0 isn't plain r²SCAN's, whose self-interaction tends to spread a carrier. The trapped hole's energy is taken from its orbital, as calculated in the same structure without that carrier.", "At a charge of −1, it has 6 O at 2.38 to 2.56 Å, where Sc had 6 O at 2.05 to 2.19 Å. At a charge of 0, with one unpaired electron and 88% of the atoms' spin on three O and one Se, it has 6 O at 2.35 to 2.53 Å, where Sc had 6 O at 2.05 to 2.19 Å. At a charge of +1, it has 6 O at 2.35 to 2.70 Å, where Sc had 6 O at 2.05 to 2.19 Å, and lies 0.4 Å off the site, and one O atom has moved 1.4 Å off its site, and two O have formed a bond of 1.47 Å.", "At a charge of +1, HSE06 leaves a force of 1.2 eV/Å, net of any in the perfect cell, on an atom, so that state might gain up to some tenths of an eV by relaxing. With self-interaction taken out, the study in r²SCAN traps a hole 1.31 eV from the valence-band top, at a charge of 0. Methods can differ by half an eV or more on such a carrier, even on one structure.", "No starting structure put a second hole into the first one's distortion, so a state with two may lie lower than any here, which would deepen its level or add one.", "The charge 0 is stable by only 0.02 eV, which is within this method's error, so it may not be stable at all. In the study in r²SCAN, the last hole at a charge of +1 is bound hardly more deeply, if at all, than one that traps itself in the perfect crystal, which gains 0.83 eV with its self-interaction avoided. So it may belong or pass to the host, and that charge may not be stable. HSE06 often makes so wide a gap too narrow, by a few tenths of an eV or, in the widest, by over 2 eV, so levels may lie further from one edge or both than is given, and one just inside the true gap may be missed."]}, "run_times": {"this_property": ["Our DFT code, r²SCAN single point (19 atoms, 36 k-points): 10 s on 4 vCPUs (Intel Xeon).", "Our DFT code, HSE06 single point with band energies (19 atoms, 24 k-points, bands at 4 k-points): 1.9 min on 16 vCPUs (AMD EPYC).", "Our DFT code, r²SCAN single point with band energies (19 atoms, 64 k-points, bands at 4 k-points): 9 s on 16 vCPUs (AMD EPYC).", "Our DFT code, r²SCAN DFPT Γ-point phonons, permittivity and Born charges with their ground state (19 atoms, 36 k-points, further k-points of its own for the field's response): 46 s on 16 vCPUs (AMD EPYC).", "pydefect, finite-size charge corrections, 20 runs: 2 to 5 s each on 4 vCPUs (AMD EPYC), summing to 75 s.", "Its runs, timed or not, include those on the perfect crystal, and the semilocal search for the defect's structures."]}}